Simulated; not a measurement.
{"formula": "CoVO3", "space_group": "P-1", "property": "band gap", "method": {"name": "HSE06, without phonons or spin–orbit coupling", "program": "dft", "known_error": "In our tests on 44 magnetic insulators of 3d metals, HSE06 missed the measured gap, mostly an edge of absorption, by 0.7 eV on average, and was usually too wide."}, "notes": ["Whether the gap is direct is judged in the zone of the magnetic cell, which is twice as large as the crystal's primitive cell and folds its bands.", "Excitations within a partly filled d shell can absorb light far below this gap.", "The remaining notes are on the crystal's structure and ground state.", "r²SCAN+U can choose the wrong magnetic order, or give one to a crystal that really has none."], "values": {"band_gap_eV": 2.74, "gap_type": "indirect, but nearly direct", "least_direct_gap_eV": 2.76, "sizes_of_the_largest_moments_within_atomic_spheres_μB": {"Co": 2.56, "V": 0.77}}, "structure": {"cell": {"a": 4.921, "b": 5.04, "c": 5.415, "alpha": 62.44, "beta": 89.76, "gamma": 61.56}, "sites": [["Co", "2i", 0.15, 0.2125, 0.4296], ["V", "2i", 0.3553, 0.7841, 0.0524], ["O", "2i", 0.0739, 0.711, 0.2341], ["O", "2i", 0.2696, 0.6686, 0.7652], ["O", "2i", 0.4647, 0.9857, 0.2386]], "relaxed_in": "r²SCAN+U (U = 2.3 eV on Co and 1 eV on V)", "starting_structure": "a calculated one from the Materials Project"}, "ground_state": {"method": "r²SCAN+U", "program": "dft", "energy_above_hull_meV_per_atom": 15, "band_gap_eV": 1.35, "magnetic_order": "antiferromagnetic"}, "run_times": {"this_property": ["HSE06 single point with band energies (20 atoms, 40 k-points, bands at 9 k-points, spin-polarised): 1.8 min on 16 vCPUs (AMD EPYC)."]}}